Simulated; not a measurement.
{"material": "amorphous SiO₂/largely crystalline HfO₂ with an oxide layer of 75% Pm and 25% Pb", "family": "dipole layers between amorphous silica and largely crystalline hafnia", "design": {"dopant": "Pm", "codopant": "Pb", "share": 25}, "added_cations_1e14_per_cm2": {"Pb": 1.81, "Pm": 5.44}, "method": "Learned potentials made this structure. NEP89 quenched the two films, and PET-MAD relaxed them, and then, with every mass set to 25 u, melted the middle of the stack at 5000 K, held it at 3200 K for 4.5 ps, cooled it to 1400 K in 9 ps and then to 100 K, and relaxed it. r²SCAN in our DFT code at 500 eV (PAW, Γ point, dipole correction) then relaxed it for up to 12 steps, towards 0.12 eV/Å. Atoms tagged 0 stayed where the potentials put them, and those tagged 2 moved as one body. The undoped stacks' and crystalline oxides' values were calculated beforehand in our DFT code, with the same PAW files. A threshold shift is the vacuum step of a blank, which is the same stack with a layer of HfO₂, less this stack's. The learned potential is poor for open 4f shells, so it melted La in place of Pm, and only the DFT relaxation tells the two apart. There Pm is trivalent, with its 4f electrons held in the core, so their levels are left out of the gap.", "check_against_measurements": "This method missed its check: for six elements, differences between mean shifts were 0.32 V off, where 0.25 was allowed and predicting no change gives 0.44. That supports a large change's direction, and not its size. The other quantities are unchecked. No measured shift was compared for Pb. No measured shift was compared for Pm.", "limits": "There is no silicon channel, gate metal or fixed charge, and the layer was put at the interface by hand. The potentials have no explicit long-range electrostatics. PET-MAD's energies favour large dipoles more than r²SCAN's do, so it probably exaggerates differences between layers. The slab's free faces can set its gap. The melt's height is fixed by an assumed volume for each oxide, which the added thickness mostly repeats.", "note": "This is one small glass. Its step scatters from glass to glass by 0.6 to 1.2 V, depending on the layer, so only the mean of many is a prediction. A state's shares are as our DFT code divides it among the atoms, and another division would give other shares.", "caution": "Some of these results are doubtful; see the notes after them.", "zero_of_the_shifts": "The blank only adds HfO₂ to HfO₂, which should shift nothing, yet its vacuum step lies 0.26 ± 0.05 V from that of the stack with no layer, for an unknown cause. So the zero of these shifts is unsure by about that much, and those from the blank were mostly more negative than the measured ones.", "threshold_shift_of_all_cells_V": {"mean": -0.621, "standard_error": 0.069, "cells": 128, "mean_from_the_stack_with_no_layer": -0.356}, "r2SCAN": {"vacuum_step_hafnia_less_silica_eV": -1.815, "slab_gap_eV": 4.08, "highest_filled_state_shares": {"O": 0.94, "Si": 0.03, "Hf": 0.0, "Pm": 0.01, "Pb": 0.02}, "lowest_empty_state_shares": {"O": 0.41, "Si": 0.01, "Hf": 0.18, "Pm": 0.03, "Pb": 0.38}, "threshold_shift_V": 0.135, "largest_force_left_eV_per_angstrom": 0.118, "dopants": {"Pb": {"effective_coordination_number": 2.94, "oxygen_bond_angstrom": 2.291, "share_of_its_oxygens_on_Si": 0.67, "share_of_its_oxygens_on_Hf": 0.33}, "Pm": {"effective_coordination_number": 5.27, "oxygen_bond_angstrom": 2.354, "share_of_its_oxygens_on_Si": 0.58, "share_of_its_oxygens_on_Hf": 0.46}}, "Si_O_Si_bridges": 41, "oxygens_on_one_Si": 14, "O_O_bonds": 0}, "structure_from_the_learned_potentials": {"cell_angstrom": [10.5, 10.5, 29.0], "elements": "O O Si O O Si O Si Si O O O Si O O O O O O O O O O Si O O O O O Si Si O Si Si O O O O Si O O O O Si Si O Si Si Si O O Si Si O Si O O O Si O O O Si O Si O O Si O O O Si O O Hf O O O Hf O Hf O O O O O O Hf O O Hf O O O O O Hf O Hf O Hf O Hf O Hf Hf O Hf Hf Hf O Hf O O Hf O O Hf O Hf O Hf O O O O O O O O Hf Hf O Hf O O O O Hf O Hf O O O O Pm Pm Pb O Pb O O O O O O Pm Pm O O O Pm Pm", "tags": "1011100100000111101111000110011001011110001000101000001011010010000110101212212112111221121111211222112222122221212121221122122111121112222112121111111111111111111", "positions_angstrom": [[6.632, 7.942, 11.226], [4.267, 9.809, 8.688], [9.776, 0.903, 14.919], [4.036, 7.567, 11.943], [9.415, 2.479, 14.575], [1.011, 0.326, 6.641], [6.202, 9.382, 6.768], [8.648, 0.224, 12.066], [4.406, 6.244, 7.11], [1.91, 1.123, 5.54], [3.037, 5.492, 7.5], [6.726, 3.792, 5.08], [10.164, 8.204, 6.528], [0.966, 6.252, 9.982], [9.666, 1.271, 11.318], [9.256, 10.457, 13.628], [1.035, 3.939, 14.207], [7.624, 4.59, 7.498], [2.418, 9.322, 10.474], [7.1, 0.571, 12.049], [2.315, 9.237, 13.217], [3.28, 1.243, 10.013], [8.337, 10.475, 7.758], [10.288, 6.881, 9.07], [7.386, 8.302, 8.807], [1.959, 3.922, 9.241], [8.827, 9.312, 11.208], [5.408, 3.419, 7.362], [9.9, 5.67, 8.064], [3.175, 9.005, 11.89], [5.475, 8.321, 12.327], [10.489, 1.35, 7.346], [3.357, 1.663, 6.066], [1.086, 4.656, 10.352], [8.288, 2.269, 6.427], [1.853, 4.625, 11.766], [5.1, 3.595, 12.384], [5.439, 9.436, 18.296], [7.957, 8.227, 10.339], [9.252, 4.658, 5.576], [2.946, 2.609, 7.347], [0.332, 9.541, 5.915], [5.847, 4.635, 14.724], [2.288, 4.052, 7.676], [7.985, 3.82, 6.108], [8.599, 2.178, 9.062], [9.108, 2.628, 10.585], [4.647, 9.438, 7.147], [2.854, 10.391, 9.271], [0.233, 6.815, 5.893], [1.908, 10.267, 7.865], [6.268, 4.406, 8.351], [8.918, 1.454, 7.665], [4.84, 5.424, 5.744], [9.955, 4.005, 14.839], [10.433, 8.205, 8.142], [4.691, 9.815, 12.044], [6.177, 3.818, 9.816], [7.622, 9.087, 7.422], [9.064, 7.034, 10.179], [4.16, 0.255, 6.294], [5.475, 5.844, 8.318], [1.849, 5.073, 13.291], [4.175, 7.852, 6.9], [10.364, 5.351, 6.532], [8.543, 8.26, 6.369], [1.026, 4.237, 6.675], [4.637, 3.945, 13.899], [4.161, 2.533, 14.556], [4.233, 2.712, 5.15], [10.203, 3.829, 10.478], [5.255, 3.833, 5.765], [0.375, 6.046, 18.177], [6.57, 0.703, 23.859], [6.893, 2.501, 19.696], [6.573, 4.202, 23.869], [1.319, 0.7, 23.86], [0.537, 7.884, 16.087], [2.615, 9.443, 23.491], [10.353, 4.189, 16.412], [6.943, 5.97, 19.653], [9.34, 2.45, 22.1], [10.344, 9.424, 18.317], [2.787, 9.421, 18.153], [3.51, 4.268, 16.638], [9.012, 7.702, 23.912], [6.618, 5.949, 21.908], [4.134, 4.218, 18.573], [3.054, 2.383, 18.359], [6.615, 9.452, 21.902], [1.568, 6.036, 19.87], [0.155, 0.736, 20.21], [8.359, 7.687, 16.12], [3.005, 6.023, 18.398], [6.619, 2.459, 21.906], [8.338, 2.579, 18.158], [9.539, 4.205, 18.441], [1.367, 5.946, 21.908], [2.617, 2.446, 23.494], [6.571, 7.704, 23.861], [6.74, 9.418, 19.829], [5.52, 4.196, 20.167], [7.866, 9.449, 23.486], [4.087, 9.445, 22.1], [10.453, 0.7, 22.386], [7.868, 2.448, 23.49], [8.31, 5.774, 18.032], [7.867, 5.949, 23.493], [2.616, 5.944, 23.495], [10.452, 7.699, 22.387], [3.76, 7.696, 23.918], [4.104, 0.598, 18.594], [3.765, 4.195, 23.92], [5.465, 0.747, 20.226], [5.201, 7.697, 22.39], [0.218, 7.662, 20.277], [4.09, 5.947, 22.107], [9.524, 0.837, 18.281], [1.319, 7.696, 23.863], [10.456, 4.2, 22.39], [2.706, 4.196, 20.029], [1.384, 9.398, 19.779], [9.012, 0.697, 23.911], [9.338, 9.45, 22.094], [1.246, 6.468, 13.792], [3.76, 0.691, 23.913], [1.37, 2.456, 21.907], [2.675, 0.595, 20.048], [0.198, 4.195, 20.157], [3.924, 7.577, 16.411], [4.125, 7.76, 18.554], [5.206, 4.199, 22.394], [5.512, 7.654, 20.234], [1.618, 2.396, 19.846], [9.148, 5.271, 14.281], [4.092, 2.449, 22.106], [1.365, 9.447, 21.904], [9.015, 4.198, 23.914], [5.201, 0.697, 22.388], [8.013, 4.234, 19.974], [9.492, 7.578, 17.767], [1.322, 4.199, 23.868], [7.927, 0.526, 19.507], [9.34, 5.949, 22.104], [7.926, 3.108, 11.533], [9.706, 7.606, 14.232], [6.172, 6.661, 15.76], [6.841, 4.943, 11.717], [0.435, 2.328, 18.167], [5.892, 1.777, 15.874], [6.032, 7.973, 13.79], [0.877, 0.681, 15.171], [7.959, 7.925, 19.254], [3.93, 0.667, 16.475], [3.359, 5.001, 13.901], [5.55, 2.449, 18.145], [2.255, 2.438, 16.077], [5.361, 1.709, 10.981], [5.549, 6.004, 18.172], [2.732, 7.792, 20.067], [9.052, 0.507, 16.314], [2.565, 9.39, 15.493], [1.996, 5.98, 16.243]]}, "structure_after_r2SCAN": {"cell_angstrom": [10.5, 10.5, 29.0], "elements": "O O Si O O Si O Si Si O O O Si O O O O O O O O O O Si O O O O O Si Si O Si Si O O O O Si O O O O Si Si O Si Si Si O O Si Si O Si O O O Si O O O Si O Si O O Si O O O Si O O Hf O O O Hf O Hf O O O O O O Hf O O Hf O O O O O Hf O Hf O Hf O Hf O Hf Hf O Hf Hf Hf O Hf O O Hf O O Hf O Hf O Hf O O O O O O O O Hf Hf O Hf O O O O Hf O Hf O O O O Pm Pm Pb O Pb O O O O O O Pm Pm O O O Pm Pm", "tags": "1011100100000111101111000110011001011110001000101000001011010010000110101212212112111221121111211222112222122221212121221122122111121112222112121111111111111111111", "positions_angstrom": [[6.634, 7.934, 11.222], [4.267, 9.809, 8.688], [9.496, 0.864, 14.694], [3.976, 7.614, 11.792], [9.23, 2.431, 14.254], [1.011, 0.326, 6.641], [6.202, 9.382, 6.768], [8.599, 0.178, 11.856], [4.406, 6.244, 7.11], [1.91, 1.123, 5.54], [3.037, 5.492, 7.5], [6.726, 3.792, 5.08], [10.164, 8.204, 6.528], [0.969, 6.26, 9.974], [9.666, 1.267, 11.26], [9.04, 10.369, 13.442], [0.878, 3.946, 14.086], [7.624, 4.59, 7.498], [2.348, 9.388, 10.411], [7.059, 0.482, 11.646], [2.24, 9.266, 13.107], [3.325, 1.287, 9.951], [8.337, 10.475, 7.758], [10.288, 6.881, 9.07], [7.386, 8.302, 8.807], [1.875, 3.887, 9.206], [8.888, 9.246, 11.099], [5.408, 3.419, 7.362], [9.9, 5.67, 8.064], [3.121, 9.052, 11.801], [5.398, 8.369, 12.211], [10.489, 1.35, 7.346], [3.357, 1.663, 6.066], [1.007, 4.646, 10.294], [8.288, 2.269, 6.427], [1.794, 4.546, 11.682], [5.047, 3.593, 12.297], [4.98, 9.384, 17.912], [7.949, 8.172, 10.31], [9.252, 4.658, 5.576], [2.946, 2.609, 7.347], [0.332, 9.541, 5.915], [5.681, 4.721, 14.6], [2.288, 4.052, 7.676], [7.985, 3.82, 6.108], [8.599, 2.178, 9.062], [9.059, 2.631, 10.579], [4.647, 9.438, 7.147], [2.861, 10.433, 9.241], [0.233, 6.815, 5.893], [1.908, 10.267, 7.865], [6.268, 4.406, 8.351], [8.918, 1.454, 7.665], [4.84, 5.424, 5.744], [9.707, 3.974, 14.497], [10.433, 8.205, 8.142], [4.631, 9.865, 11.948], [6.178, 3.771, 9.793], [7.622, 9.087, 7.422], [9.035, 6.962, 10.158], [4.16, 0.255, 6.294], [5.475, 5.844, 8.318], [1.719, 5.083, 13.162], [4.175, 7.852, 6.9], [10.364, 5.351, 6.532], [8.543, 8.26, 6.369], [1.026, 4.237, 6.675], [4.507, 3.988, 13.774], [4.019, 2.565, 14.406], [4.233, 2.712, 5.15], [10.094, 3.886, 10.464], [5.255, 3.833, 5.765], [-0.047, 6.016, 17.824], [6.074, 0.654, 23.484], [6.415, 2.458, 19.328], [6.077, 4.153, 23.494], [0.823, 0.652, 23.484], [0.129, 7.847, 15.789], [2.118, 9.394, 23.115], [9.873, 4.281, 16.076], [6.483, 5.935, 19.291], [8.844, 2.402, 21.725], [9.876, 9.401, 17.966], [2.316, 9.365, 17.828], [3.005, 4.246, 16.32], [8.516, 7.654, 23.536], [6.122, 5.9, 21.532], [3.661, 4.153, 18.209], [2.575, 2.305, 17.964], [6.119, 9.403, 21.527], [1.099, 5.981, 19.518], [-0.333, 0.701, 19.848], [7.975, 7.561, 15.756], [2.568, 5.966, 18.101], [6.123, 2.41, 21.53], [7.85, 2.546, 17.796], [9.065, 4.158, 18.074], [0.871, 5.898, 21.532], [2.121, 2.397, 23.118], [6.075, 7.655, 23.486], [6.265, 9.381, 19.457], [5.039, 4.139, 19.794], [7.37, 9.4, 23.111], [3.591, 9.396, 21.725], [9.957, 0.651, 22.011], [7.371, 2.4, 23.115], [7.872, 5.763, 17.724], [7.371, 5.9, 23.117], [2.12, 5.895, 23.12], [9.956, 7.65, 22.011], [3.264, 7.648, 23.542], [3.62, 0.539, 18.252], [3.269, 4.146, 23.544], [4.966, 0.687, 19.862], [4.705, 7.648, 22.014], [-0.279, 7.611, 19.899], [3.593, 5.898, 21.732], [9.063, 0.821, 17.957], [0.823, 7.647, 23.487], [9.96, 4.151, 22.015], [2.232, 4.118, 19.664], [0.9, 9.35, 19.416], [8.516, 0.648, 23.536], [8.842, 9.402, 21.719], [1.038, 6.458, 13.622], [3.264, 0.642, 23.538], [0.873, 2.407, 21.531], [2.186, 0.555, 19.696], [-0.285, 4.162, 19.798], [3.439, 7.509, 16.109], [3.65, 7.706, 18.222], [4.71, 4.15, 22.018], [5.035, 7.616, 19.873], [1.134, 2.353, 19.463], [8.964, 5.18, 13.741], [3.596, 2.4, 21.731], [0.869, 9.398, 21.528], [8.519, 4.149, 23.538], [4.705, 0.648, 22.012], [7.528, 4.185, 19.614], [9.072, 7.536, 17.425], [0.826, 4.15, 23.493], [7.435, 0.495, 19.146], [8.844, 5.9, 21.728], [7.874, 3.052, 11.557], [9.371, 7.46, 13.954], [5.754, 6.726, 15.548], [6.856, 4.926, 11.731], [-0.062, 2.328, 17.811], [5.589, 1.454, 15.615], [5.881, 8.035, 13.696], [0.565, 0.632, 15.043], [7.478, 7.911, 18.868], [3.495, 0.54, 16.114], [3.228, 5.036, 13.744], [5.082, 2.353, 17.768], [2.072, 2.329, 15.66], [5.342, 1.785, 10.896], [5.102, 5.969, 17.814], [2.243, 7.749, 19.728], [8.62, 0.505, 16.0], [2.08, 9.277, 15.314], [1.527, 5.914, 16.011]]}, "notes_on_the_results": {"known_limit": "Where our DFT code holds a lanthanide's 4f shell in the core, it uses pslibrary's PAW files with an added f projector. That projector was set by agreement with VASP, so a repeat in VASP isn't wholly independent. "}, "run_times": ["melt and quench of 2 cells with the learned potential PET-MAD, 64 runs (163 atoms): 2,333 to 4,987 s each on 4 vCPUs (AMD EPYC, Intel Xeon).", "r²SCAN relaxation in our DFT code, 128 runs (163 atoms): 156 to 1,598 s each on 16 vCPUs (AMD EPYC, Intel Xeon).", "HSE06 single point in our DFT code, 4 runs (163 atoms): 1,265 to 1,348 s each on 16 vCPUs (AMD EPYC, Intel Xeon)."]}